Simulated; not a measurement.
{"formula": "TiNi3Pt4", "space_group": "I4/mmm", "property": "magnetic moments under pressure", "method": {"name": "r²SCAN, from cells of slightly less and more volume with the shape and atoms relaxed, at 0 K", "program": "dft", "known_error": "In our tests of r²SCAN on three strongly magnetic metals, the net moment's fall with pressure was within 12% of the measured one in two of them, but three times too small in YFe₂, and in 29 crystals whose d ln m/d ln V was 1 or more, another meta-GGA found no magnetic order in half, and typically differed by a factor of two in the rest."}, "notes": ["The values leave out spin–orbit coupling.", "The remaining notes are on the crystal's structure and ground state.", "r²SCAN can give a metal moments that are too large, or that the real one lacks, and can choose the wrong order."], "caution": "Some of these results are doubtful; see the notes after them.", "structure": {"cell": {"a": 3.848, "c": 14.64}, "sites": [["Ti", "2a", 0, 0, 0], ["Ni", "2b", 0, 0, 0.5], ["Ni", "4e", 0, 0, 0.253], ["Pt", "8g", 0, 0.5, 0.1257]], "relaxed_in": "r²SCAN", "starting_structure": "a calculated one from the Alexandria database"}, "values": {"log_moment_slope_with_log_volume": 2.0, "hydrostatic_bulk_modulus_GPa": 229}, "ground_state": {"method": "r²SCAN", "program": "dft", "energy_above_hull_meV_per_atom": 30, "magnetic_order": "ferromagnetic"}, "notes_on_the_results": {"notes": ["With 2% less and more volume (steps of 0.02 in ln V), and the shape and atoms relaxed, in the same magnetic order, the pressure changes by +4.80 and −4.35 GPa, which is a bulk modulus of 229 GPa. Each 1% of volume changes a by 0.31% and c by 0.39%.", "The integral of the spin density's size, which is 0.45 μB per atom, changes by −4.48% when squeezed and by +3.54% when stretched, so d ln m/d ln V is 2.00. The net moment changes by −0.119 and +0.086 μB per formula unit.", "Its elastic constants didn't settle whether the structure is mechanically stable, and these results are for it with its symmetry kept."]}, "run_times": {"this_property": ["r²SCAN relaxation in a fixed cell, 7 runs (8 atoms, 800 k-points, spin-polarised): from 16 s (2 steps) to 28 s (3 steps) on 16 vCPUs (AMD EPYC), summing to 2.4 min."]}}